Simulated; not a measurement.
{"formula": "CeCoO3", "space_group": "Cmcm", "property": "refractive index and optical absorption", "method": {"name": "r²SCAN+U by independent particles, moved to HSE06's gap, without excitons, local fields, phonons or spin–orbit coupling", "program": "dft", "known_error": "We have no test on magnets, and in our tests on 54 other crystals with direct gaps over 1.2 eV, it missed the refractive index measured below the gap by 3% on average."}, "notes": ["In a magnet one shift for all transitions is crude, and those within an ion's own shell, which colour many such crystals, are missing. r²SCAN+U misplaces the f levels of Ce, so the transitions from or to them are unreliable.", "The onsets share the error of HSE06's gap. In our tests on 44 magnetic insulators of 3d metals, HSE06 missed the measured gap, mostly an edge of absorption, by 0.7 eV on average, and was usually too wide.", "The remaining notes are on the crystal's structure and ground state.", "In our tests on oxides, the gap in r²SCAN with a U missed measured ones by 0.5 eV on average, and was about as often too wide as too narrow.", "r²SCAN+U can choose the wrong magnetic order, or give one to a crystal that really has none."], "caution": "The crystal's structure or ground state is in some doubt; see the notes after the results.", "structure": {"cell": {"a": 3.265, "b": 9.826, "c": 7.246}, "sites": [["Ce", "4c", 0, 0.2516, 0.25], ["Co", "4a", 0, 0, 0], ["O", "4c", 0, 0.9137, 0.25], ["O", "8f", 0, 0.3576, 0.5617]], "relaxed_in": "r²SCAN+U (U = 1 eV on Ce and 2.3 eV on Co)", "starting_structure": "a calculated one from the Alexandria database"}, "values": {"refractive_index_at_long_wavelengths": 2.53, "electronic_permittivity": 6.4, "refractive_index_at_589_nm": 2.89, "refractive_index_at_589_nm_by_polarisation": {"along a": 3.0, "along b": 2.81, "along c": 2.87}, "birefringence_at_long_wavelengths": 0.146, "birefringence_at_589_nm": 0.191, "abbe_number": null, "onset_of_direct_absorption_at_1_per_μm_eV": 2.23, "onset_above_band_gap_eV": 0.05, "onset_of_direct_absorption_at_10_per_μm_eV": 2.55, "direct_absorption_at_589_nm_per_μm": 0, "efficiency_of_an_ideal_solar_cell_0.5_μm_thick_by_direct_absorption_percent": 17.2}, "ground_state": {"method": "r²SCAN+U", "program": "dft", "energy_above_hull_meV_per_atom": 145, "magnetic_order": "antiferromagnetic"}, "notes_on_the_results": {"notes": ["Every transition is moved up by 1.05 eV, which makes the least direct gap 2.19 eV, as in HSE06. That is also its band gap, to within 0.02 eV.", "The transition across r²SCAN+U's least direct gap is weak: its Kane energy 2|p|²/m is 0.01 eV, as a mean over polarisations (0.00 along a, 0.02 along b and 0.01 along c). That is summed over the 4 transitions within about 0.03 eV of the lowest. No transition at that point up to 3.0 eV higher has a mean Kane energy of 1 eV.", "The polarisations' onsets lie close together: their spread, from where one reaches 1 per μm to where all do, is 0.04 eV.", "Up to 9 eV, the mean ε₂, smoothed by 0.1 eV, has a peak of 7.7 at 3.2 eV.", "The mean index rises by 0.4916 from 656 to 486 nm, for an Abbe number of 3.9, which doesn't count, since the crystal absorbs at or near those wavelengths.", "Sunlight (AM1.5G) offers 11.0 mA/cm² above the band gap of 2.18 eV, of which a film 500 nm thick on a mirror, with no reflection at its front, absorbs 10.0. With only the radiative loss of a perfect absorber with that gap, a film's efficiency would be 17.2%.", "The remaining notes are on the crystal's structure and ground state.", "Another structure of this formula, one built by analogy with a form of NdCoO₃, in space group Pnma, lies 75 meV per atom below the crystal."]}, "run_times": {"this_property": ["HSE06 single point with band energies (20 atoms, 63 k-points, bands at 7 k-points, spin-polarised): 15 min on 16 vCPUs (Intel Xeon).", "r²SCAN+U single point with independent-particle optics, 2 runs (20 atoms, 162 k-points, spin-polarised): 44 s (1 k-point for the optics, 94 empty bands) and 10 min (122 empty bands, k·p interpolation between the k-points) on 16 vCPUs.", "Together these used 6.9 vCPU-hours."]}}